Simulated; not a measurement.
{"formula": "Cs2K3IrO6", "space_group": "C2/m", "property": "magnetic ground state among collinear orders", "method": {"name": "r²SCAN", "program": "The DFT code, and the DFT code for spin–orbit coupling, in r²SCAN's locally collinear form", "known_error": "On insulators without a U in our tests, it told rightly whether a magnet has a net moment or is an antiferromagnet in 124 of 135, missed measured ordered moments by 0.4 μB on average, and gave an order to 9 of 22 that really have none. Its competing phases and elements may have used any of our builds. Put on one zero, their energies agreed within 0.13 meV per atom in nine of ten, but about one magnetic run in fifty ended in another state."}, "notes": ["The moments are spins alone, and a site's is that within a sphere whose radius is about 0.4 of its atom's shortest bond. That holds only a third to three quarters of a 4d or 5d ion's spin.", "A label such as O1 counts that element's sites, in the structure's order.", "The values with spin–orbit coupling rest on a further run, with no atom moved and the spins started along c. All the others leave it out.", "The ground state's two gaps alone don't show whether spin–orbit coupling has inverted the bands.", "The magnetic orders were compared without spin–orbit coupling, which is strong on Ir, and can change which is lowest."], "caution": "Some of these results are doubtful; see the notes after them.", "values": {"magnetic_order": "antiferromagnetic", "kind_of_order_is_decided_in_this_method": true, "net_moment_μB_per_formula_unit": 0.0, "site_moments_μB": {"Ir": [0.74, -0.74], "O1": [0.08, -0.08], "O2": [0.21, -0.21, 0.09, -0.09]}, "with_spin_orbit": {"sizes_of_spin_moments_μB": {"Ir": 0.65, "O": {"from": 0.08, "to": 0.18}}}, "without_it_on_the_same_k_points": {"sizes_of_spin_moments_μB": {"Ir": 0.74, "O": {"from": 0.08, "to": 0.21}}}, "list_of_orders_from_another_structure_or_filling": [{"order": "parallel spins", "energy_meV_per_magnetic_atom": 0}, {"order": "spins opposed in none of the Ir–Ir pairs at 6.20 Å, none at 6.83 Å and half at 6.88 Å", "energy_meV_per_magnetic_atom": 7.9}, {"order": "the ground state's order (spins opposed in none of the Ir–Ir pairs at 6.20 Å, all at 6.83 Å and half at 6.88 Å)", "energy_meV_per_magnetic_atom": 14.0}, {"order": "spins opposed in none of the Ir–Ir pairs at 6.20 Å, none at 6.83 Å and all at 6.88 Å", "energy_meV_per_magnetic_atom": 16.2}, {"order": "spins opposed in all of the Ir–Ir pairs at 6.20 Å, none at 6.83 Å and none at 6.88 Å", "energy_meV_per_magnetic_atom": 18.8}]}, "structure": {"cell": {"a": 6.799, "b": 12.014, "c": 6.171, "beta": 112}, "sites": [["Cs", "4g", 0, 0.1695, 0], ["K", "2c", 0, 0, 0.5], ["K", "4h", 0, 0.3522, 0.5], ["Ir", "2b", 0, 0.5, 0], ["O", "4i", 0.3285, 0, 0.1833], ["O", "8j", 0.1793, 0.3867, 0.2013]], "relaxed_in": "r²SCAN", "starting_structure": "a calculated one from the Alexandria database"}, "ground_state": {"method": "r²SCAN", "program": "The DFT code, and the DFT code for spin–orbit coupling, in r²SCAN's locally collinear form", "energy_above_hull_meV_per_atom": 34}, "notes_on_the_results": {"notes": ["By their coarse meshes of k-points, the list's energies can be several meV off.", "The runs in the list of orders had another structure, spin state or filling of the orbitals than the ground state, so their energies don't measure the coupling of its spins.", "Spins are parallel out to 6.17 Å, and opposed in all of the Ir–Ir pairs at 6.80 Å and in half at 6.90 Å. The spins form alternating (110) layers, 5.6 Å apart. With its spins parallel, the net moment is 2.00 μB per formula unit, which counts the spin outside the spheres too.", "This is the lowest state found from eight collinear starts. The list's distances and energies, per Ir, are from rougher runs with fewer k-points, on the structure to which parallel spins first relaxed. With the two compared states relaxed and with the full k-points, this state lies 6.1 meV per Ir below parallel spins. The list leaves out further states, from +19.4 up.", "Parallel spins gain 7.7 meV per Ir by a distortion that changes the crystal's symmetry, to which an opposed order led, and the comparison allows for that.", "In its magnetic order, a distortion strains the crystal by up to 0.5% and shifts atoms by up to 0.03 Å, which is averaged out in the structure that is given. Before that averaging, Ir has 6 O (2 at 1.90, 2 at 1.92 and 2 at 1.96 Å).", "Without a U, the gap in r²SCAN of a compound with moments on an open d shell can be several times too narrow.", "The two runs' gaps are 0.26 eV with the coupling and 0.18 eV without it. The gap with the coupling is given as it stands, so its difference from the ground state's own gap includes the change of PAW data. The spins' common axis was held where it started, and another may be lower in energy.", "With spin–orbit coupling, Ir's spin density can point many ways within each atom, and r²SCAN has no unique form for that. The run with it takes the locally collinear form, which follows the spin's direction at each point. The gap and Ir's spin can depend strongly on that choice, and on the code. The projected form, which is the DFT code's default and takes only the spin along one axis, tends to give narrower gaps, and the multicollinear form wider ones. None is known to be the most accurate.", "The integral of the spin density's size, whatever its direction, is 1.95 μB per formula unit with the coupling and 2.08 without it."]}}